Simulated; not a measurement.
{"formula": "Zr2RuIr3Si4", "space_group": "P-4m2", "property": "Mössbauer parameters", "of": {"nucleus": "193Ir"}, "method": {"name": "r²SCAN", "program": "dft", "known_error": "These runs use's own PAW data, which differ from the ground state's."}, "notes": ["Spin–orbit coupling is left out, which can move the gradients at and beside Ir. In our tests it moved some heavy elements' by next to nothing, and Bi's in Bi₂Se₃ by over half."], "values": {"sites": {"Ir1": {"isomer_shift_mm_per_s": 0.3, "quadrupole_splitting_mm_per_s": 3.29, "Vzz_1e21_V_per_m2": 21.4, "asymmetry": 0, "Vzz_axis": "along c"}, "Ir2": {"isomer_shift_mm_per_s": 1.45, "quadrupole_splitting_mm_per_s": 0.84, "Vzz_1e21_V_per_m2": 5.37, "asymmetry": 0.27, "Vzz_axis": "along c (towards a neighbouring Si)"}}, "mean_isomer_shift_mm_per_s": 1.06}, "structure": {"cell": {"a": 4.07, "c": 9.49}, "sites": [["Zr", "2g", 0, 0.5, 0.2523], ["Ru", "1a", 0, 0, 0], ["Ir", "1b", 0.5, 0.5, 0], ["Ir", "2g", 0, 0.5, 0.6288], ["Si", "1c", 0.5, 0.5, 0.5], ["Si", "1d", 0, 0, 0.5], ["Si", "2g", 0, 0.5, 0.8715]], "relaxed_in": "r²SCAN", "starting_structure": "a calculated one from the Alexandria database"}, "ground_state": {"method": "r²SCAN", "program": "dft", "energy_above_hull_meV_per_atom": 40, "magnetic_order": "none"}, "notes_on_the_results": {"notes": ["The parameters are for atoms at rest. Velocities are for the γ ray of 73 keV. The splitting has the sign of eQVzz, for the ground level's tabulated quadrupole moment Q of +751 mb (Stone, IAEA, INDC(NDS)-0833, 2021). A site's number counts its element's sites in the structure's order.", "By Löwdin's projections in the DFT code, Ir1's d orbitals hold 8.09 electrons, and dxy + dx²−y² − (dxz + dyz)/2 − dz² is −0.12, with z along the axis of Vzz; Ir2's d orbitals hold 8.16 electrons, and dxy + dx²−y² − (dxz + dyz)/2 − dz² is −0.02, with z along the axis of Vzz. These counts move charge from anions to cations, so they compare only between sites with like neighbours, and to about 0.03 electron. A positive imbalance makes Vzz more positive, but uneven p orbitals, which aren't counted, often outweigh it.", "The isomer shift is against Ir metal, from the density at the nucleus by a straight line that is fitted to the measured shifts of 7 sites. So few sites make the known error itself unsure, and five of them are complex ions, which we calculated in salts of our own choice."]}, "run_times": {"this_property": ["r²SCAN single point with electric field gradients (10 atoms, 2,352 k-points): 97 s on 4 vCPUs (Intel Xeon).", "r²SCAN single point with electric field gradients on a coarser k-mesh as a check (10 atoms, 1,210 k-points): 62 s on 4 vCPUs (Intel Xeon).", "r²SCAN single point (10 atoms, 576 k-points): 39 s on 4 vCPUs (Intel Xeon).", "Together these used 13 vCPU-minutes."]}}